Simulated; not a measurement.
{"formula": "C12H20N2O2", "space_group": "P-1", "property": "effective masses", "method": {"name": "r²SCAN+rVV10 without spin–orbit coupling or phonons, as the bare bands' conductivity masses, averaged over each edge's carriers at 300 K", "program": "The DFT code and BoltzTraP2 26.3.1"}, "notes": ["A carrier's mass is the harmonic mean over directions.", "The distance to the next band is the least at one k-point, among the states within 0.1 eV of the edge.", "A density-of-states mass gives the effective density of states at 300 K, and can lie under the conductivity mass where a band isn't parabolic.", "Values are capped at 50 mₑ. A heavier mass is only rough, and the interpolation's noise can make it far too light.", "Coordinates of k are in the reciprocal axes of the conventional cell.", "The remaining notes are on the crystal's structure and ground state.", "In a crystal of molecules, the gap in r²SCAN+rVV10 was typically 35 to 45% narrower than by G₀W₀ in our tests."], "structure": {"cell": {"a": 4.804, "b": 9.708, "c": 12.911, "alpha": 97.16, "beta": 92.05, "gamma": 102.58}, "sites": [["C", "2i", 0.0122, 0.0885, 0.1762], ["C", "2i", 0.0228, 0.7932, 0.7396], ["C", "2i", 0.1928, 0.2085, 0.5954], ["C", "2i", 0.236, 0.1446, 0.102], ["C", "2i", 0.2402, 0.8434, 0.6622], ["C", "2i", 0.2463, 0.7168, 0.0668], ["C", "2i", 0.3054, 0.4295, 0.7324], ["C", "2i", 0.3258, 0.1578, 0.5044], ["C", "2i", 0.4215, 0.6144, 0.4238], ["C", "2i", 0.4427, 0.7376, 0.5096], ["C", "2i", 0.4578, 0.7202, 0.1582], ["C", "2i", 0.4781, 0.5712, 0.1783], ["H", "2i", 0.071, 0.0022, 0.2131], ["H", "2i", 0.0331, 0.6565, 0.0799], ["H", "2i", 0.0839, 0.7074, 0.7767], ["H", "2i", 0.0869, 0.6389, 0.5714], ["H", "2i", 0.0892, 0.3807, 0.7508], ["H", "2i", 0.1777, 0.2299, 0.0642], ["H", "2i", 0.1831, 0.2547, 0.3034], ["H", "2i", 0.1936, 0.9579, 0.8675], ["H", "2i", 0.1848, 0.9315, 0.6269], ["H", "2i", 0.2634, 0.0617, 0.0404], ["H", "2i", 0.2279, 0.824, 0.0551], ["H", "2i", 0.2491, 0.0544, 0.4586], ["H", "2i", 0.2681, 0.5105, 0.1949], ["H", "2i", 0.31, 0.5383, 0.7177], ["H", "2i", 0.3111, 0.6666, -0.0062], ["H", "2i", 0.3302, 0.2193, 0.8566], ["H", "2i", 0.4439, 0.1887, 0.1442], ["H", "2i", 0.3926, 0.7771, 0.2286], ["H", "2i", 0.4547, 0.8837, 0.7009], ["H", "2i", 0.4603, 0.4869, 0.8925], ["O", "2i", -0.0187, 0.1526, 0.6374], ["O", "2i", 0.2391, 0.5033, 0.4103], ["N", "2i", 0.25, 0.7272, 0.5806], ["N", "2i", 0.3554, 0.3483, 0.6358]], "relaxed_in": "r²SCAN+rVV10", "starting_structure": "a measured one from the Crystallography Open Database"}, "values": {"electron_mass_mₑ": 13, "electron_masses_by_direction_mₑ": {"at 8° from a": 4.9, "at 11° from the normal to the ac plane": 30, "normal to the ab plane": "over 50"}, "electron_density_of_states_mass_mₑ": 8.0, "effective_density_of_conduction_states_at_300_K_per_cm3": 5.7e+20, "conduction_bottom_at": "zone-boundary point k = (0.5, 0, −0.5)", "distance_to_the_next_conduction_band_eV": 0.08, "hole_mass_mₑ": 3.8, "hole_masses_by_direction_mₑ": {"at 9° from a": 1.7, "at 12° from the normal to the ac plane": 4.5, "normal to the ab plane": "over 50"}, "hole_density_of_states_mass_mₑ": 3.9, "effective_density_of_valence_states_at_300_K_per_cm3": 2e+20, "valence_top_at": "zone-boundary point k = (0.5, −0.5, 0.5)", "distance_to_the_next_valence_band_eV": 0.15}, "ground_state": {"method": "r²SCAN+rVV10", "program": "dft", "energy_above_hull_meV_per_atom": 108, "magnetic_order": "none"}, "notes_on_the_results": {"notes": ["Electrons, whose edge lies at the zone-boundary point k = (0.5, 0, −0.5): 4.86 mₑ at 8° from a, 29.5 at 11° from the normal to the ac plane and 33000 normal to the ab plane, with a harmonic mean of 12.5. Their density-of-states mass, with all bands and valleys, is 8.00 mₑ. At the edge's own wavevector, the next band lies 0.15 eV higher. Among the states within 0.1 eV of the edge, that vertical distance falls to about 0.08 eV.", "Holes, whose edge lies at the zone-boundary point k = (0.5, −0.5, 0.5): 1.73 mₑ at 9° from a, 4.55 at 12° from the normal to the ac plane and 2500 normal to the ab plane, with a harmonic mean of 3.75. Their density-of-states mass, with all bands and valleys, is 3.93 mₑ. At the edge's own wavevector, the next band lies 0.30 eV lower. Among the states within 0.1 eV of the edge, that vertical distance falls to about 0.15 eV.", "The remaining notes are on the crystal's structure and ground state.", "Its volume ends 7% smaller than in the measured structure from which it began. The calculation leaves out thermal and zero-point expansion."], "on_the_method": {"known_error": "We have no test on crystals of molecules or on bands as narrow as its electrons' and holes', whose masses depend strongly on the functional, and whose real carriers often hop as small polarons."}}, "run_times": {"this_property": ["r²SCAN+rVV10 single point with band energies, 5 runs (72 atoms, 20 k-points): from 21 s (bands at 28 k-points) to 60 s (bands at 320 k-points) on 16 vCPUs (Intel Xeon), summing to 3.2 min.", "BoltzTraP2, band interpolation and Boltzmann transport (72 atoms, 4 bands, 248 irreducible k-points): 6 s on 4 vCPUs (AMD EPYC).", "Together these used 52 vCPU-minutes."]}}